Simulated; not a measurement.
{"formula": "MoNiIr2", "space_group": "Pmmn", "property": "plasma frequency and Fermi velocity", "method": {"name": "r²SCAN", "program": "The DFT code and BoltzTraP2 26.3.1", "known_error": "In our tests on 28 metals, its plasma frequencies missed the measured ones by 13% in the median and were mostly too high, most of all in the magnets Fe and FeSn, at 1.7 and 2.6 times the measured."}, "notes": ["BoltzTraP2 interpolated the bands from 2070 irreducible k-points. The sums over the Fermi surface are at 300 K, without spin–orbit coupling. The plasma frequency is Drude's, unscreened. All electrons are taken to have one mean free path λ, which isn't calculated. Correlations that make electrons heavier are left out."], "values": {"plasma_frequency_eV": 3.79, "rms_fermi_velocity_1e5_m_per_s": 3.42, "resistivity_times_mean_free_path_1e-16_ohm_m2": 13.2, "lowest_plasma_frequency_eV": 3.1, "highest_plasma_frequency_eV": 4.46, "resistivity_times_mean_free_path_along_best_axis_1e-16_ohm_m2": 9.4, "resistivity_times_mean_free_path_along_worst_axis_1e-16_ohm_m2": 18.6}, "structure": {"origin_choice": 2, "cell": {"a": 4.278, "b": 5.43, "c": 4.678}, "sites": [["Mo", "2a", 0.25, 0.25, 0.1613], ["Ni", "2b", 0.25, 0.75, 0.1643], ["Ir", "4e", 0.25, 0.0048, 0.6777]], "relaxed_in": "r²SCAN", "starting_structure": "a calculated one from the Alexandria database"}, "ground_state": {"method": "r²SCAN", "program": "dft", "energy_above_hull_meV_per_atom": 0, "magnetic_order": "none"}, "notes_on_the_results": {"notes": ["The plasma frequency is 4.46 eV along a, 3.68 along b and 3.10 along c, with a root mean square of 3.79. On their own k-mesh, these sums have 0.64 states per eV and atom at the Fermi level.", "The resistivity times λ is 9.40 × 10⁻¹⁶ Ω m² along a, 14.8 along b and 18.6 along c, with a harmonic mean of 13.2."]}, "run_times": {"this_property": ["r²SCAN single point with band energies (8 atoms, 420 k-points, bands at 128 k-points): 20 s on 4 vCPUs (AMD EPYC).", "r²SCAN single point with band energies, 7 runs (8 atoms, 420 k-points): from 7 s (bands at 322 k-points) to 21 s (bands at 1,035 k-points) on 16 vCPUs (AMD EPYC), summing to 96 s.", "BoltzTraP2, band interpolation and Boltzmann transport, 4 runs (8 atoms): from 5 s (6 bands, 128 irreducible k-points) to 42 s (8 bands, 2,070 irreducible k-points) on 4 vCPUs (Intel Xeon), summing to 62 s.", "Together these used 31 vCPU-minutes."]}}